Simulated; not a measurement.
{"material": "amorphous SiO₂/largely crystalline HfO₂ with an oxide layer of 75% Mo and 25% Pb", "family": "dipole layers between amorphous silica and largely crystalline hafnia", "design": {"dopant": "Mo", "codopant": "Pb", "share": 25}, "added_cations_1e14_per_cm2": {"Mo": 5.44, "Pb": 1.81}, "method": "Learned potentials made this structure. NEP89 quenched the two films, and PET-MAD relaxed them, and then, with every mass set to 25 u, melted the middle of the stack at 5000 K, held it at 3200 K for 4.5 ps, cooled it to 1400 K in 9 ps and then to 100 K, and relaxed it. r²SCAN at 500 eV (PAW, Γ point, dipole correction) then relaxed it for up to 12 steps, towards 0.12 eV/Å. Atoms tagged 0 stayed where the potentials put them, and those tagged 2 moved as one body. The undoped stacks' and crystalline oxides' values were calculated beforehand in the DFT code, with the same PAW files. A threshold shift is the vacuum step of a blank, which is the same stack with a layer of HfO₂, less this stack's.", "check_against_measurements": "This method missed its check: for six elements, differences between mean shifts were 0.32 V off, where 0.25 was allowed and predicting no change gives 0.44. That supports a large change's direction, and not its size. The other quantities are unchecked. No measured shift was compared for Mo. No measured shift was compared for Pb.", "limits": "There is no silicon channel, gate metal or fixed charge, and the layer was put at the interface by hand. The potentials have no explicit long-range electrostatics. PET-MAD's energies favour large dipoles more than r²SCAN's do, so it probably exaggerates differences between layers. The slab's free faces can set its gap. The melt's height is fixed by an assumed volume for each oxide, which the added thickness mostly repeats.", "note": "This is one small glass. Its step scatters from glass to glass by 0.6 to 1.2 V, depending on the layer, so only the mean of many is a prediction. A state's shares are as the DFT code divides it among the atoms, and another division would give other shares.", "zero_of_the_shifts": "The blank only adds HfO₂ to HfO₂, which should shift nothing, yet its vacuum step lies 0.26 ± 0.05 V from that of the stack with no layer, for an unknown cause. So the zero of these shifts is unsure by about that much, and those from the blank were mostly more negative than the measured ones.", "threshold_shift_of_all_cells_V": {"mean": -0.467, "standard_error": 0.072, "cells": 124, "mean_from_the_stack_with_no_layer": -0.209}, "r2SCAN": {"vacuum_step_hafnia_less_silica_eV": -1.321, "slab_gap_eV": 2.877, "highest_filled_state_shares": {"O": 0.94, "Si": 0.0, "Hf": 0.04, "Mo": 0.01, "Pb": 0.01}, "lowest_empty_state_shares": {"O": 0.37, "Si": 0.0, "Hf": 0.04, "Mo": 0.58, "Pb": 0.01}, "threshold_shift_V": -0.03, "largest_force_left_eV_per_angstrom": 0.551, "dopants": {"Mo": {"effective_coordination_number": 4.03, "oxygen_bond_angstrom": 1.794, "share_of_its_oxygens_on_Si": 0.15, "share_of_its_oxygens_on_Hf": 0.42}, "Pb": {"effective_coordination_number": 4.28, "oxygen_bond_angstrom": 2.448, "share_of_its_oxygens_on_Si": 0.0, "share_of_its_oxygens_on_Hf": 0.5}}, "Si_O_Si_bridges": 46, "oxygens_on_one_Si": 4, "O_O_bonds": 0}, "structure_from_the_learned_potentials": {"cell_angstrom": [10.5, 10.5, 30.0], "elements": "O O O O Si O O Si O Si O Si O O O O O Si Si O O Si Si Si O Si O O O Si O O O Si Si O O O Si O Si O O Si O Si O O Si O O O O O Si O O O O O O Si O Si Si O O O Si O O Si O O Hf O O O O O Hf O Hf Hf O O O Hf Hf O Hf Hf O O Hf Hf O O O O O O O O O Hf O O Hf Hf O O O O O O O Hf O O O Hf Hf Hf O Hf Hf O O O Hf O O O Hf O O O Hf O Hf O Hf O O O O O O Mo O O O Mo O O Mo O Mo O O Pb O Mo Mo O O O O O O Pb", "tags": "1110101011001110101010100111111101010000011100000000000110011100111100011122121222121121222221111111221212212122121121211121112222122112211121221111111111111111111111111111", "positions_angstrom": [[2.852, 5.57, 11.292], [8.005, 8.356, 9.48], [9.777, 2.625, 11.732], [5.884, 2.443, 5.303], [0.708, 1.99, 11.314], [0.564, 1.267, 5.218], [7.043, 2.199, 11.7], [8.22, 1.629, 8.103], [8.882, 5.922, 8.944], [3.986, 5.296, 10.185], [4.979, 0.571, 7.068], [3.121, 4.092, 7.485], [6.353, 10.313, 12.356], [0.168, 8.896, 9.556], [9.287, 7.03, 11.196], [8.508, 2.124, 5.063], [9.209, 9.584, 11.568], [9.2, 8.319, 5.68], [1.446, 8.183, 8.824], [8.0, 7.351, 5.074], [5.78, 0.74, 9.792], [5.835, 0.018, 8.321], [9.334, 8.481, 10.438], [1.862, 1.843, 8.58], [3.276, 1.653, 5.434], [4.346, 7.868, 8.836], [8.463, 2.127, 9.585], [3.258, 4.967, 8.798], [0.2, 4.952, 10.826], [1.37, 6.069, 10.96], [8.137, 4.467, 10.963], [1.325, 6.704, 9.469], [7.012, 6.582, 7.351], [9.219, 5.565, 10.487], [3.934, 6.487, 5.972], [2.964, 8.633, 9.274], [9.583, 1.3, 7.3], [5.411, 6.386, 5.278], [4.66, 1.943, 6.252], [0.157, 7.94, 5.031], [6.974, 6.236, 5.75], [0.718, 0.644, 12.216], [3.228, 1.919, 9.47], [8.343, 2.852, 11.021], [1.915, 0.639, 7.488], [9.534, 1.0, 5.696], [1.792, 3.168, 7.617], [2.84, 7.321, 5.113], [8.152, 7.243, 8.311], [7.395, 0.229, 7.915], [2.162, 9.77, 5.227], [4.149, 7.168, 7.414], [7.429, 4.682, 5.431], [3.195, 5.057, 6.198], [1.643, 8.293, 5.61], [4.463, 1.567, 11.829], [4.805, 6.686, 9.905], [9.048, 9.944, 5.429], [7.467, 2.858, 7.345], [10.206, 6.666, 14.651], [4.562, 3.875, 10.719], [5.933, 1.041, 11.386], [4.41, 3.12, 7.342], [1.981, 0.748, 5.843], [3.573, 2.561, 10.935], [0.7, 1.704, 9.697], [5.486, 8.975, 8.612], [2.102, 2.798, 11.621], [7.337, 3.072, 5.737], [9.196, 7.953, 7.283], [1.437, 8.235, 7.207], [9.995, 10.269, 12.817], [3.966, 3.405, 21.125], [0.465, 3.408, 21.331], [2.156, 0.518, 24.541], [0.403, 6.916, 24.966], [3.853, 5.91, 20.98], [2.159, 9.764, 22.957], [0.218, 2.147, 17.545], [5.656, 9.772, 22.954], [9.155, 0.519, 24.539], [5.656, 7.245, 23.154], [9.186, 4.796, 20.911], [5.656, 0.521, 24.538], [5.802, 6.68, 19.734], [2.063, 6.125, 19.201], [5.656, 1.995, 23.148], [7.46, 2.202, 19.635], [7.407, 8.358, 23.437], [7.406, 4.476, 24.911], [5.656, 5.771, 24.542], [0.407, 3.104, 23.439], [3.907, 4.475, 24.914], [9.212, 2.556, 15.189], [0.388, 7.453, 19.559], [3.841, 7.436, 19.557], [1.233, 4.85, 16.389], [3.896, 8.66, 21.316], [8.766, 0.494, 13.557], [7.415, 3.388, 21.354], [0.406, 4.474, 24.911], [9.156, 7.24, 23.145], [9.177, 8.674, 19.426], [7.409, 6.918, 24.964], [7.27, 8.636, 21.047], [7.407, 3.108, 23.437], [2.156, 7.237, 23.151], [8.802, 5.25, 16.617], [3.905, 8.356, 23.441], [9.13, 10.101, 20.834], [7.406, 9.726, 24.912], [0.404, 9.724, 24.908], [4.984, 9.083, 19.016], [2.156, 1.987, 23.15], [3.772, 0.717, 20.932], [9.068, 6.216, 19.317], [3.904, 6.917, 24.969], [5.747, 4.949, 20.888], [9.157, 1.99, 23.15], [7.74, 2.38, 17.502], [2.181, 1.049, 18.899], [2.106, 4.827, 20.899], [3.905, 3.107, 23.439], [2.744, 4.94, 17.655], [0.471, 0.683, 20.959], [2.14, 10.01, 20.847], [2.156, 5.767, 24.543], [5.655, 4.523, 22.956], [3.905, 1.667, 24.965], [3.907, 9.725, 24.914], [3.86, 2.272, 19.433], [7.405, 1.668, 24.963], [9.154, 9.768, 22.954], [5.611, 1.284, 19.282], [5.503, 10.127, 20.688], [9.157, 4.517, 22.953], [0.406, 1.665, 24.969], [7.333, 0.632, 21.022], [0.317, 2.207, 19.57], [7.524, 5.954, 21.179], [9.156, 5.77, 24.537], [0.396, 8.662, 21.309], [0.407, 8.353, 23.436], [2.158, 4.516, 22.958], [0.207, 9.226, 13.844], [3.997, 6.533, 17.618], [2.456, 1.882, 15.895], [2.941, 8.996, 13.117], [9.128, 0.958, 19.3], [1.662, 8.066, 13.69], [2.082, 8.655, 19.362], [6.206, 3.932, 19.215], [0.198, 0.157, 16.198], [7.046, 10.373, 14.141], [5.919, 0.915, 14.882], [1.146, 7.048, 12.23], [10.299, 6.03, 16.24], [2.016, 3.618, 19.252], [9.125, 1.538, 16.511], [2.823, 9.839, 16.799], [9.206, 3.48, 19.452], [4.824, 8.621, 16.622], [6.74, 8.764, 14.642], [1.749, 0.733, 16.902], [7.62, 7.353, 19.584], [4.068, 3.462, 17.723], [7.21, 7.655, 17.958], [0.4, 5.975, 21.04], [8.142, 0.146, 16.015], [0.19, 7.294, 17.464], [2.324, 7.325, 15.098], [6.375, 4.152, 16.985]]}, "structure_after_r2SCAN": {"cell_angstrom": [10.5, 10.5, 30.0], "elements": "O O O O Si O O Si O Si O Si O O O O O Si Si O O Si Si Si O Si O O O Si O O O Si Si O O O Si O Si O O Si O Si O O Si O O O O O Si O O O O O O Si O Si Si O O O Si O O Si O O Hf O O O O O Hf O Hf Hf O O O Hf Hf O Hf Hf O O Hf Hf O O O O O O O O O Hf O O Hf Hf O O O O O O O Hf O O O Hf Hf Hf O Hf Hf O O O Hf O O O Hf O O O Hf O Hf O Hf O O O O O O Mo O O O Mo O O Mo O Mo O O Pb O Mo Mo O O O O O O Pb", "tags": "1110101011001110101010100111111101010000011100000000000110011100111100011122121222121121222221111111221212212122121121211121112222122112211121221111111111111111111111111111", "positions_angstrom": [[2.813, 5.645, 11.316], [7.985, 8.369, 9.467], [9.752, 2.666, 11.707], [5.884, 2.443, 5.303], [0.676, 2.003, 11.31], [0.564, 1.267, 5.218], [6.99, 2.243, 11.668], [8.22, 1.629, 8.103], [8.89, 5.945, 8.967], [3.934, 5.324, 10.201], [4.979, 0.571, 7.068], [3.121, 4.092, 7.485], [6.344, 10.312, 12.258], [0.144, 8.921, 9.554], [9.241, 7.082, 11.212], [8.508, 2.124, 5.063], [9.19, 9.629, 11.568], [9.2, 8.319, 5.68], [1.424, 8.211, 8.822], [8.0, 7.351, 5.074], [5.755, 0.788, 9.755], [5.835, 0.018, 8.321], [9.3, 8.525, 10.438], [1.862, 1.843, 8.58], [3.276, 1.653, 5.434], [4.326, 7.88, 8.835], [8.453, 2.147, 9.581], [3.222, 4.958, 8.814], [0.173, 5.024, 10.894], [1.336, 6.144, 10.978], [8.108, 4.501, 10.972], [1.297, 6.737, 9.478], [7.012, 6.582, 7.351], [9.189, 5.61, 10.526], [3.934, 6.487, 5.972], [2.944, 8.649, 9.274], [9.583, 1.3, 7.3], [5.411, 6.386, 5.278], [4.66, 1.943, 6.252], [0.157, 7.94, 5.031], [6.974, 6.236, 5.75], [0.658, 0.68, 12.247], [3.216, 1.94, 9.475], [8.309, 2.885, 11.011], [1.915, 0.639, 7.488], [9.534, 1.0, 5.696], [1.792, 3.168, 7.617], [2.84, 7.321, 5.113], [8.152, 7.243, 8.311], [7.395, 0.229, 7.915], [2.162, 9.77, 5.227], [4.149, 7.168, 7.414], [7.429, 4.682, 5.431], [3.195, 5.057, 6.198], [1.643, 8.293, 5.61], [4.429, 1.568, 11.81], [4.767, 6.701, 9.908], [9.048, 9.944, 5.429], [7.467, 2.858, 7.345], [9.642, 7.001, 14.387], [4.505, 3.912, 10.76], [5.901, 1.067, 11.345], [4.41, 3.12, 7.342], [1.981, 0.748, 5.843], [3.54, 2.582, 10.941], [0.697, 1.693, 9.698], [5.471, 8.982, 8.619], [2.066, 2.816, 11.617], [7.337, 3.072, 5.737], [9.196, 7.953, 7.283], [1.437, 8.235, 7.207], [9.893, 10.357, 12.841], [3.288, 4.263, 20.789], [-0.256, 4.25, 21.0], [1.453, 1.387, 24.212], [-0.3, 7.785, 24.636], [3.129, 6.759, 20.65], [1.456, 10.633, 22.627], [-0.502, 2.841, 17.198], [4.954, 10.641, 22.624], [8.452, 1.388, 24.21], [4.953, 8.114, 22.825], [8.501, 5.616, 20.57], [4.953, 1.39, 24.208], [5.103, 7.606, 19.572], [1.364, 6.941, 18.835], [4.953, 2.864, 22.818], [6.762, 3.052, 19.283], [6.704, 9.227, 23.108], [6.704, 5.345, 24.581], [4.953, 6.64, 24.213], [-0.296, 3.973, 23.11], [3.204, 5.344, 24.584], [8.462, 3.097, 14.783], [-0.314, 8.272, 19.224], [3.148, 8.283, 19.234], [0.192, 5.391, 16.5], [3.191, 9.538, 20.997], [8.643, 0.573, 13.527], [6.715, 4.24, 21.016], [-0.297, 5.343, 24.581], [8.454, 8.109, 22.815], [8.466, 9.488, 19.11], [6.706, 7.787, 24.635], [6.604, 9.497, 20.762], [6.704, 3.977, 23.107], [1.453, 8.106, 22.822], [7.87, 5.992, 16.352], [3.202, 9.225, 23.112], [8.425, 10.939, 20.5], [6.703, 10.595, 24.583], [-0.298, 10.592, 24.578], [4.312, 9.969, 18.72], [1.453, 2.856, 22.82], [3.046, 1.59, 20.602], [8.379, 7.023, 19.01], [3.201, 7.786, 24.64], [5.041, 5.796, 20.557], [8.454, 2.859, 22.82], [7.044, 3.127, 17.121], [1.504, 1.832, 18.533], [1.409, 5.655, 20.545], [3.202, 3.976, 23.109], [2.055, 5.871, 17.228], [-0.216, 1.534, 20.618], [1.439, 10.84, 20.517], [1.453, 6.636, 24.213], [4.952, 5.392, 22.626], [3.202, 2.536, 24.636], [3.204, 10.594, 24.585], [3.119, 3.129, 19.097], [6.702, 2.538, 24.633], [8.451, 10.636, 22.625], [4.896, 2.18, 18.957], [4.789, 11.019, 20.38], [8.454, 5.386, 22.624], [-0.297, 2.534, 24.639], [6.627, 1.494, 20.686], [-0.37, 3.039, 19.231], [6.849, 6.804, 20.872], [8.453, 6.639, 24.207], [-0.304, 9.513, 20.972], [-0.296, 9.222, 23.107], [1.455, 5.385, 22.628], [0.107, 9.326, 13.904], [3.416, 7.393, 17.389], [1.919, 2.759, 15.706], [2.82, 8.867, 13.614], [8.423, 1.78, 18.973], [1.386, 8.002, 13.841], [1.373, 9.479, 19.033], [5.604, 4.853, 18.861], [-0.297, 0.993, 15.699], [6.882, 10.5, 14.103], [5.518, 0.908, 14.609], [1.117, 7.188, 12.221], [9.461, 6.64, 16.068], [1.305, 4.405, 18.939], [8.455, 2.259, 16.23], [2.271, 10.616, 16.404], [8.522, 4.299, 19.098], [4.387, 9.494, 16.388], [6.674, 8.922, 14.669], [1.177, 1.493, 16.549], [6.927, 8.172, 19.334], [3.358, 4.418, 17.464], [6.497, 8.398, 17.7], [-0.283, 6.819, 20.708], [7.671, 0.685, 15.91], [-0.558, 8.038, 17.114], [1.787, 6.966, 15.208], [5.68, 5.027, 16.605]]}, "run_times": ["melt and quench of 2 cells with the learned potential PET-MAD, 64 runs (172 atoms): 2,298 to 9,386 s each on 4 vCPUs (AMD EPYC, Intel Xeon).", "r²SCAN relaxation, 128 runs (172 atoms): 112 to 1,208 s each on 16 vCPUs (AMD EPYC, Intel Xeon).", "HSE06 single point, 4 runs (172 atoms): 526 to 946 s each on 16 vCPUs (AMD EPYC, Intel Xeon)."]}